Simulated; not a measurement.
{"formula": "CsNb(PO4)2", "space_group": "C2/m", "property": "Seebeck coefficient against doping and temperature", "of": {"carriers": "holes"}, "method": {"name": "Boltzmann equation at a constant relaxation time, on r²SCAN's bands with spin–orbit coupling", "program": "The DFT code and BoltzTraP2 26.3.1", "known_error": "In our only tests with gaps over 1 eV in r²SCAN, on three oxides and TiCoSb, whose gaps reach 2.2 eV, it fell short of all 14 measured coefficients, typically by a third. Our checks add no k-points between the lines that a note describes, so a value can occasionally be off by several times what they show, above all where many bands cross near an edge, as in a supercell."}, "notes": ["Each mass is that of one parabolic band with as many holes and the same conductivity or Seebeck coefficient.", "The values without an axis are for grains of all orientations side by side. In so low a symmetry the axes are the conductivity's principal ones, which are found anew at each doping and temperature.", "While one sign of carrier conducts, the coefficient depends on how the relaxation time changes with energy, and not on its length. The second set of values has scattering in proportion to the density of states, which in doped crystals missed measurements by more, nearly always falling short, and sometimes had the wrong sign.", "Doping only moves the Fermi level in the static crystal's bands, which is crude at 10²¹ per cm³. Phonon drag and polarons are left out, and whether the crystal can be so doped or so heated isn't calculated.", "The remaining notes are on the crystal's structure and ground state.", "In a wide-gap oxide of Ti, V, Nb, Ta, Mo or W, the gap in r²SCAN is typically 0 to 15% below the measured edge of absorption, by our tests."], "caution": "Some of these results are doubtful; see the notes after them.", "structure": {"cell": {"a": 8.737, "b": 5.26, "c": 8.863, "beta": 93.48}, "sites": [["Cs", "2a", 0, 0, 0], ["Nb", "2c", 0, 0, 0.5], ["P", "4i", 0.3569, 0, 0.6924], ["O", "4i", 0.2114, 0, 0.5811], ["O", "4i", 0.322, 0, 0.8535], ["O", "8j", 0.0482, 0.264, 0.3517]], "relaxed_in": "r²SCAN", "starting_structure": "a measured one from the Crystallography Open Database"}, "values": {"net_doping_per_cm3": [1e+18, 1e+19, 1e+20, 1e+21], "seebeck_coefficient_microvolt_per_K": {"300 K": [717, 518, 320, 122], "600 K": [783, 585, 387, 192], "900 K": [831, 632, 434, 238]}, "seebeck_coefficient_with_scattering_by_density_of_states_microvolt_per_K": {"300 K": [697, 499, 300, 99], "600 K": [751, 553, 354, 155], "900 K": [800, 601, 403, 206]}, "seebeck_coefficient_by_axis_microvolt_per_K": {"best conducting": {"300 K": [714, 516, 317, 117], "600 K": [769, 570, 372, 173], "900 K": [811, 613, 414, 217]}, "second": {"300 K": [742, 543, 345, 153], "600 K": [832, 634, 436, 244], "900 K": [873, 675, 476, 280]}, "third": {"300 K": [704, 506, 308, 118], "600 K": [808, 610, 413, 226], "900 K": [869, 671, 473, 280]}}, "conductivity_over_relaxation_time_1e18_per_ohm_m_s": {"300 K": [0.0051, 0.051, 0.51, 4.4], "600 K": [0.0032, 0.032, 0.31, 2.8], "900 K": [0.0021, 0.021, 0.21, 1.9]}, "conductivity_over_relaxation_time_by_axis_1e18_per_ohm_m_s": {"best conducting": {"300 K": [0.012, 0.12, 1.2, 10], "600 K": [0.007, 0.07, 0.69, 6.0], "900 K": [0.0043, 0.043, 0.43, 3.8]}, "second": {"300 K": [0.002, 0.02, 0.2, 1.9], "600 K": [0.0016, 0.016, 0.16, 1.6], "900 K": [0.0014, 0.014, 0.14, 1.3]}, "third": {"300 K": [0.0013, 0.013, 0.13, 1.0], "600 K": [0.00086, 0.0086, 0.085, 0.77], "900 K": [0.00067, 0.0067, 0.067, 0.63]}}, "fermi_level_below_the_valence_band_top_eV": {"300 K": [-0.17, -0.11, -0.04, 0.03], "600 K": [-0.38, -0.26, -0.14, -0.02], "900 K": [-0.63, -0.45, -0.27, -0.08]}, "conductivity_mass_in_electron_masses": {"300 K": [5.5, 5.5, 5.6, 6.4], "600 K": [8.9, 8.9, 9.0, 10], "900 K": [13, 13, 13, 15]}, "seebeck_mass_in_electron_masses": {"300 K": [5.6, 5.6, 5.5, 4.6], "600 K": [4.7, 4.7, 4.7, 4.5], "900 K": [4.5, 4.5, 4.5, 4.4]}, "highest_power_factor_over_relaxation_time_1e10_W_per_m_K2_s": {"300 K": 7.9, "600 K": 10, "900 K": 11}, "doping_at_that_power_factor_per_cm3": {"300 K": 5e+20, "600 K": 1e+21, "900 K": 1e+21}, "seebeck_coefficient_at_that_power_factor_microvolt_per_K": {"300 K": 184, "600 K": 192, "900 K": 238}, "gap_of_these_bands_eV": 3.17}, "ground_state": {"method": "r²SCAN", "program": "dft", "energy_above_hull_meV_per_atom": 0, "magnetic_order": "none"}, "notes_on_the_results": {"notes": ["The holes are so heavy that they may hop rather than move in bands, which the calculation assumes.", "The bands have a gap of 3.17 eV, against a gap of 3.19 eV without spin–orbit coupling.", "Within 0.3 eV of their top, the valence bands have maxima at the zone-boundary point k = (1, 0, −0.5) (one valley), at the zone-boundary point k = (1, 0, 0) (one valley, 0.14 eV lower), at the zone-boundary point k = (0, 0, 0.5) (one valley, 0.16 eV lower) and at the zone-boundary point k = (1, 0, 0) (one valley, 0.19 eV lower). Here k is in the reciprocal axes of the conventional cell. Valleys with a barrier of under 15 meV between them count as one. Where two bands cross, the interpolation can make the crossing look like a valley.", "The sums count the calculated bands' states within 1.2 eV of the band edges, with BoltzTraP2's limit on the Fermi function's argument (fd._FD_XMAX) set to 60. For the second set, our script finds the mean squared velocity at each energy in bins of 0.005 meV, on up to eight randomly shifted k-meshes.", "BoltzTraP2 interpolated the bands from 418 k-points that symmetry leaves distinct, and misses further points near the edges by about 1 meV. The crystal's lattice planes lie up to 8.8 Å apart, so each k-point near a band edge was put on a line of 12 across the zone, at right angles to those planes. As a check, the sums were repeated with lines of half as many, and with a Fourier series that is smoother from one line to the next, each time with other random shifts. That changes the given tables of Seebeck coefficients and conductivities by 1% or less, with a coefficient's size taken as at least 86 μV/K and at most 500.", "The highest power factor is sought among the dopings of 10¹⁷ to 10²¹ per cm³ that give the coefficient the carriers' own sign, and leave the Fermi level within 0.5 eV of the gap. At 600 and 900 K it is still rising at one of those limits."]}, "run_times": {"this_property": ["r²SCAN+SOC single point with band energies, 3 runs (12 atoms, 50 k-points): from 6 s (bands at 14 k-points) to 23 s (bands at 127 k-points) on 16 vCPUs (Intel Xeon), summing to 43 s.", "r²SCAN+SOC single point with band energies, 2 runs (12 atoms, 50 k-points, bands at 133 k-points): 2.5 to 3.5 min each on 4 vCPUs (Intel Xeon).", "BoltzTraP2, band interpolation and Boltzmann transport, 3 runs (12 atoms, 9 bands): from 11 s (223 irreducible k-points) to 13 s (418 irreducible k-points) on 4 vCPUs (AMD EPYC), summing to 36 s.", "BoltzTraP2, band interpolation and search for valleys (12 atoms, 9 bands, 158 irreducible k-points): 3 s on 4 vCPUs (Intel Xeon).", "Together these used 38 vCPU-minutes."]}}